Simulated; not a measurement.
{"formula": "Ba5Ta4O15", "space_group": "P-3m1", "property": "the band gap in LAK, TASK, mTASK or HLE17, semilocal stand-ins for a hybrid", "method": {"name": "a meta-GGA made for gaps, starting from the crystal as relaxed in r²SCAN", "program": "VASP 6.6.1", "settings": {"functional": "mTASK"}, "run_in": "mTASK", "in_general": "Each meta-GGA is self-consistent on the ground state's structure and magnetic order, without spin–orbit coupling. Against measured gaps, our mean signed errors for s–p semiconductors and for insulators over 4.5 eV were: TASK +0.1 and −0.5 eV, mTASK +0.4 and +0.5, LAK −0.2 and −2.4, HLE17 −0.3 and −1.7, and r²SCAN −0.6 and −2.5. All were low for oxides with empty d shells, and TASK averaged −0.7 in oxides and fluorides. VASP gives the levels, and our own scripts find the band edges. Any check in GPAW calls Libxc through a wrapper of our own for LAK and HLE17, and makes some of its PAW files afresh."}, "structure": {"cell": {"a": 5.8, "c": 11.85}, "sites": [["Ba", "1a", 0, 0, 0], ["Ba", "2d", "1/3", "2/3", 0.2114], ["Ba", "2d", "1/3", "2/3", 0.5681], ["Ta", "2c", 0, 0, 0.3137], ["Ta", "2d", "1/3", "2/3", 0.8962], ["O", "3e", 0.5, 0, 0], ["O", "6i", 0.1633, 0.8367, 0.3859], ["O", "6i", 0.1689, 0.8311, 0.8093]], "relaxed_in": "r²SCAN", "starting_structure": "a measured one from the Crystallography Open Database"}, "values": {"band_gap_in_mTASK_in_eV": 4.43, "excess_of_the_least_direct_gap_over_the_band_gap_in_mTASK_in_eV": 0.02}, "notes_on_the_results": {"notes": ["Band gap in mTASK, by VASP, on the structure that r²SCAN gave: 4.43 eV, indirect, from A to Γ. At their nearest, the two edges' k-points lie 0.27 Å⁻¹ apart. The least direct gap is 4.45 eV, at A.", "Band gap in r²SCAN itself, by our DFT code in the ground state: 3.62 eV, indirect, from A to Γ."]}, "run_times": {"this_calculation": ["VASP, mTASK ground state and band-edge search (24 atoms, 36 k-points): 5.4 min on 16 vCPUs (AMD EPYC)."]}}